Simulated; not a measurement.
{"formula": "MgZrNi2", "space_group": "P4/mmm", "property": "orbital make-up of the electronic states", "method": {"name": "r²SCAN, with Löwdin's projections of the states", "program": "our DFT code", "known_error": "In our tests on 61 crystals, our DFT code and VASP agreed within 0.05 eV on a centre and 1 point on a share nine times in ten, but another choice of orbitals often changes a share by 10 to 60% of itself, and typically moves a centre by 0.1 eV, or by 0.3 for an early metal's d and 0.7 for a metal's p."}, "notes": ["Our DFT code projects the states on free atoms' orbitals, made orthogonal by Löwdin's method, and our own script averages over energy, so counts and shares are approximate.", "A shell's centre is the mean energy of the middle 80% of its filled states, over all its element's atoms, and its marks are the means around their 10% and 90% points. Its count includes its share of the bonds, so a formally empty shell has one too.", "Energies are from the Fermi level, and states are counted down to −12 eV, or −17 for Zr 4d. A shell may have gaps between its marks, so its centre is a mean and needn't be a level. Weight in a distant band can pull a mark far out, and the centre too.", "Densities of states are of both spins, and are converged to about 5%, except beside narrow peaks and in dips. Those at the Fermi level are averaged over about 0.1 eV, so beside a steep edge they take in its tail.", "The rest of the states lies in shells that aren't named, such as most elements' outer s, or in no orbital, as between the atoms. Most metals' empty p shells aren't projected on, so their neighbours' counts and shares take in part of that weight."], "caution": "The crystal's structure or ground state is in some doubt; see the notes after the results.", "values": {"filled_shells": {"Zr 4d": {"electrons_per_atom": 3.3, "centre_eV": -2.73, "lower_mark_eV": -4.2, "upper_mark_eV": -0.7}, "Ni 3d": {"electrons_per_atom": 8.9, "centre_eV": -2.06, "lower_mark_eV": -3.1, "upper_mark_eV": -1.1}}, "states_at_the_fermi_level_per_eV_per_atom": 0.65, "mean_states_per_eV_per_atom_in_ranges_from_the_fermi_level": {"−1.5 to 0 eV": 0.68, "−0.3 to 0 eV": 0.64, "0 to 0.3 eV": 0.67, "0 to 1.5 eV": 0.66}, "shares_at_the_fermi_level_percent": {"Ni 3d": 41, "Zr 4d": 29, "the rest": 30}, "states_at_the_fermi_level_per_eV_per_atom_of_its_element": {"Zr 4d": 0.75, "Ni 3d": 0.53}}, "structure": {"cell": {"a": 3.155, "c": 6.229}, "sites": [["Mg", "1a", 0, 0, 0], ["Zr", "1b", 0, 0, 0.5], ["Ni", "2h", 0.5, 0.5, 0.2629]], "relaxed_in": "r²SCAN", "starting_structure": "a calculated one from the Alexandria database"}, "ground_state": {"method": "r²SCAN", "program": "our DFT code", "energy_above_hull_meV_per_atom": 91, "magnetic_order": "none"}, "notes_on_the_results": {"notes": ["Within 1.5 eV of the Fermi level the density of states, per eV and atom and averaged over about 0.1 eV, is highest (2.14) at the lower end of that range. Within 1.5 eV of the Fermi level it is lowest (0.40) at −0.75 eV.", "The remaining notes are on the crystal's structure and ground state.", "Another structure of this formula, one from the Materials Project in space group Fm-3m, lies 52 meV per atom below the crystal."]}, "run_times": {"this_property": ["Our DFT code, r²SCAN single point with density of states (4 atoms, 726 k-points, 4,851-point k-mesh for the density of states): 27 s on 4 vCPUs (Intel Xeon)."]}}